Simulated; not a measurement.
{"series": "HfO2 with 2n Al on cation sites and n anion vacancies, in a cell of 32 formula units, stress-free", "what_changes": "the number n", "about": "These values are gathered from the members' own records, and the series may have further members that aren't given here. A pair of members is compared in the methods that have both. The methods disagree on it if two put it in opposite orders, each by more than any stated margin, and it's otherwise too close to tell if one is within that margin. Signs are counted likewise. A percentage is null where the mean size is within the margin. Agreement between methods doesn't show that they're right.", "quantities": [{"quantity": "the monoclinic (P2₁/c) phase's energy over the polar phase's, in meV per formula unit", "methods_and_checks": ["DFT, from structures that the learned potential PET-MAD proposed. Each semilocal functional has its own relaxations, and any other method is a single point on those of r²SCAN+rVV10. The nearest checks against measurements follow, for r²SCAN+rVV10. The tetragonal phase's energy over the monoclinic's at 0 K, against the heats of that change in hot HfO2 and ZrO2: 28% too high on 2 values (mark 30%); the change is 98% off. This missed our marks. Whether the dopants with which one lab found a high remanent polarisation (Y, La, Sr, Ba, Nd, Sm and Er) favour polar over monoclinic HfO2, at 6.25%, more than those with a low one (Al, Ga, In, Mg, Co and Ni): 42 of 42 pairs go the right way. This met our marks. The order within either group wasn't tested. Which way HfO2's phases move with more Y, Sr, Ba, Mg or Ce, against experiment: 5 of 6 go the right way. This met our marks. The wrong one is Mg's."], "members": [{"member": "n = 0 (Hf32O64)", "r²SCAN+rVV10": -44.2, "r²SCAN": -61.7, "PBEsol": -60.8, "LDA": -49.6, "HSE06": -69.3, "RPA@r²SCAN": -45.1}, {"member": "n = 1 (Hf30Al2O63)", "r²SCAN+rVV10": -42.1, "r²SCAN": -59.0, "PBEsol": -57.5, "LDA": -46.0, "HSE06": -68.0}, {"member": "n = 2 (Hf28Al4O62)", "note": "Its own record lists a doubt. Of two searches for the stress-free polar phase, before any neutral vacancy was added, the less distorted cell was kept, which lay 17% of the way to another phase or variant. The other, at 26%, was 27 meV per formula unit lower in r²SCAN+rVV10.", "r²SCAN": -59.0, "PBEsol": -64.2, "LDA": -59.8, "HSE06": -61.2}, {"member": "n = 3 (Hf26Al6O61)", "note": "Its own record lists a doubt. The cell that is listed as the polar phase is strongly distorted, and lies 30% of the way to the tetragonal phase.", "r²SCAN": -92.1, "PBEsol": -90.3, "LDA": -82.2, "HSE06": -101.7}]}, {"quantity": "the tetragonal (P4₂/nmc) phase's energy over the polar phase's, in meV per formula unit", "methods_and_checks": ["DFT, from structures that the learned potential PET-MAD proposed. Each semilocal functional has its own relaxations, and any other method is a single point on those of r²SCAN+rVV10. The nearest checks against measurements follow, for r²SCAN+rVV10. The tetragonal phase's energy over the monoclinic's at 0 K, against the heats of that change in hot HfO2 and ZrO2: 28% too high on 2 values (mark 30%); the change is 98% off. This missed our marks. Whether the dopants with which one lab found a high remanent polarisation (Y, La, Sr, Ba, Nd, Sm and Er) favour polar over monoclinic HfO2, at 6.25%, more than those with a low one (Al, Ga, In, Mg, Co and Ni): 42 of 42 pairs go the right way. This met our marks. The order within either group wasn't tested. Which way HfO2's phases move with more Y, Sr, Ba, Mg or Ce, against experiment: 5 of 6 go the right way. This met our marks. The wrong one is Mg's."], "members": [{"member": "n = 0 (Hf32O64)", "r²SCAN+rVV10": 81.3, "r²SCAN": 82.7, "PBEsol": 75.3, "LDA": 68.3, "HSE06": 77.2, "RPA@r²SCAN": 74.4}, {"member": "n = 1 (Hf30Al2O63)", "note": "Its own record lists a doubt. The cell that is listed as tetragonal is so only on average. It has distorted with the cell's own period, and only 46% of the Hf and Zr that could have eight bonds keep them. An undistorted tetragonal phase would lie higher.", "r²SCAN+rVV10": 19.6, "r²SCAN": 18.9, "PBEsol": 20.1, "LDA": 17.4, "HSE06": 15.7}, {"member": "n = 2 (Hf28Al4O62)", "note": "Its own record lists a doubt. Of two searches for the stress-free polar phase, before any neutral vacancy was added, the less distorted cell was kept, which lay 17% of the way to another phase or variant. The other, at 26%, was 27 meV per formula unit lower in r²SCAN+rVV10. The cell that is listed as tetragonal is so only on average. It has distorted with the cell's own period, and only 43% of the Hf and Zr that could have eight bonds keep them. An undistorted tetragonal phase would lie higher.", "r²SCAN": -47.7, "PBEsol": -45.7, "LDA": -51.5, "HSE06": -52.6}, {"member": "n = 3 (Hf26Al6O61)", "note": "Its own record lists a doubt. The cell that is listed as the polar phase is strongly distorted, and lies 30% of the way to the tetragonal phase. The cell that is listed as tetragonal is so only on average. It has distorted with the cell's own period, and only 55% of the Hf and Zr that could have eight bonds keep them. An undistorted tetragonal phase would lie higher.", "r²SCAN": -75.1, "PBEsol": -73.3, "LDA": -78.5, "HSE06": -79.0}]}, {"quantity": "the polar phase's gap, in eV", "methods_and_checks": ["DFT, from structures that the learned potential PET-MAD proposed. Each semilocal functional has its own relaxations, and any other method is a single point on those of r²SCAN+rVV10. The gap counts a defect's level. The nearest checks against measurements follow. The HSE06 gap, against a film of Hf0.5Zr0.5O2: 6% too high on 1 value (mark 10%). This met our marks."], "members": [{"member": "n = 0 (Hf32O64)", "r²SCAN+rVV10": 4.98, "r²SCAN": 4.98, "PBEsol": 4.38, "LDA": 4.37, "HSE06": 6.14, "G₀W₀@r²SCAN": 6.47}, {"member": "n = 1 (Hf30Al2O63)", "r²SCAN+rVV10": 4.26, "r²SCAN": 4.3, "PBEsol": 3.78, "LDA": 3.76, "HSE06": 5.4}, {"member": "n = 2 (Hf28Al4O62)", "note": "Its own record lists a doubt. Of two searches for the stress-free polar phase, before any neutral vacancy was added, the less distorted cell was kept, which lay 17% of the way to another phase or variant. The other, at 26%, was 27 meV per formula unit lower in r²SCAN+rVV10.", "r²SCAN+rVV10": 4.35, "r²SCAN": 4.43, "PBEsol": 3.87, "LDA": 3.81, "HSE06": 5.51}, {"member": "n = 3 (Hf26Al6O61)", "note": "Its own record lists a doubt. The cell that is listed as the polar phase is strongly distorted, and lies 30% of the way to the tetragonal phase.", "r²SCAN+rVV10": 4.42, "r²SCAN": 4.48, "PBEsol": 3.89, "LDA": 3.88, "HSE06": 5.53}], "agreement": {"margin": 0.03, "all methods": {"on_each_member's_sign": {"agree": 4, "disagree": 0}, "on_each_pair's_order": {"agree": 5, "disagree": 0, "too_close_to_tell": 1}}, "r²SCAN against r²SCAN+rVV10": {"on_each_member's_sign": {"agree": 4, "disagree": 0}, "on_each_pair's_order": {"agree": 6, "disagree": 0}, "mean_difference": 0.045, "mean_absolute_difference_as_percent_of_the_mean_size": 1.0, "mean_absolute_difference_in_changes_between_members_as_percent_of_their_mean_size": 11.7}, "PBEsol against r²SCAN+rVV10": {"on_each_member's_sign": {"agree": 4, "disagree": 0}, "on_each_pair's_order": {"agree": 5, "disagree": 0, "too_close_to_tell": 1}, "mean_difference": -0.522, "mean_absolute_difference_as_percent_of_the_mean_size": 11.6, "mean_absolute_difference_in_changes_between_members_as_percent_of_their_mean_size": 18.4}, "LDA against r²SCAN+rVV10": {"on_each_member's_sign": {"agree": 4, "disagree": 0}, "on_each_pair's_order": {"agree": 6, "disagree": 0}, "mean_difference": -0.547, "mean_absolute_difference_as_percent_of_the_mean_size": 12.2, "mean_absolute_difference_in_changes_between_members_as_percent_of_their_mean_size": 14.8}, "HSE06 against r²SCAN+rVV10": {"on_each_member's_sign": {"agree": 4, "disagree": 0}, "on_each_pair's_order": {"agree": 5, "disagree": 0, "too_close_to_tell": 1}, "mean_difference": 1.14, "mean_absolute_difference_as_percent_of_the_mean_size": 25.4, "mean_absolute_difference_in_changes_between_members_as_percent_of_their_mean_size": 7.6}}}, {"quantity": "the barrier to uniform reversal by the tetragonal structure, in meV per formula unit", "methods_and_checks": ["DFT, from structures that the learned potential PET-MAD proposed. Each semilocal functional has its own relaxations, and any other method is a single point on those of r²SCAN+rVV10. A barrier is its top over the starting state, so it leaves out the larger climb from any lower structure on the way. Barriers have no measured values. The nearest checks against measurements follow, for r²SCAN+rVV10. The steepest slope of a uniform reversal's energy against its polarisation, on the route where it's least, against the coercive fields along c of (111) HfO2 films with Ce, Y or Zr: 7.7 times as large on 5 values (mark 50%). This missed our marks. Films switch by nuclei and moving walls."], "members": [{"member": "n = 0 (Hf32O64)", "r²SCAN+rVV10": 85.6, "r²SCAN": 84.6, "PBEsol": 79.8, "LDA": 78.9, "HSE06": 80.2, "RPA@r²SCAN": 83.9}, {"member": "n = 1 (Hf30Al2O63)", "r²SCAN+rVV10": 60.1, "r²SCAN": 55.8, "PBEsol": 56.1, "LDA": 60.0, "HSE06": 54.4}, {"member": "n = 2 (Hf28Al4O62)", "note": "No value, as the reversed state relaxed to a structure nearer to the tetragonal phase."}, {"member": "n = 3 (Hf26Al6O61)", "note": "No value, as the reversed state relaxed to a structure nearer to the tetragonal phase."}], "agreement": {"margin": 2.0, "all methods": {"on_each_member's_sign": {"agree": 2, "disagree": 0}, "on_each_pair's_order": {"agree": 1, "disagree": 0}}, "r²SCAN against r²SCAN+rVV10": {"on_each_member's_sign": {"agree": 2, "disagree": 0}, "on_each_pair's_order": {"agree": 1, "disagree": 0}, "mean_difference": -2.65, "mean_absolute_difference_as_percent_of_the_mean_size": 3.6, "mean_absolute_difference_in_changes_between_members_as_percent_of_their_mean_size": 12.9}, "PBEsol against r²SCAN+rVV10": {"on_each_member's_sign": {"agree": 2, "disagree": 0}, "on_each_pair's_order": {"agree": 1, "disagree": 0}, "mean_difference": -4.9, "mean_absolute_difference_as_percent_of_the_mean_size": 6.7, "mean_absolute_difference_in_changes_between_members_as_percent_of_their_mean_size": 7.1}, "LDA against r²SCAN+rVV10": {"on_each_member's_sign": {"agree": 2, "disagree": 0}, "on_each_pair's_order": {"agree": 1, "disagree": 0}, "mean_difference": -3.4, "mean_absolute_difference_as_percent_of_the_mean_size": 4.7, "mean_absolute_difference_in_changes_between_members_as_percent_of_their_mean_size": 25.9}, "HSE06 against r²SCAN+rVV10": {"on_each_member's_sign": {"agree": 2, "disagree": 0}, "on_each_pair's_order": {"agree": 1, "disagree": 0}, "mean_difference": -5.55, "mean_absolute_difference_as_percent_of_the_mean_size": 7.6, "mean_absolute_difference_in_changes_between_members_as_percent_of_their_mean_size": 1.2}}}, {"quantity": "the barrier to uniform reversal across the cation planes, in meV per formula unit", "methods_and_checks": ["DFT, from structures that the learned potential PET-MAD proposed. Each semilocal functional has its own relaxations, and any other method is a single point on those of r²SCAN+rVV10. A barrier is its top over the starting state, so it leaves out the larger climb from any lower structure on the way. Barriers have no measured values. The nearest checks against measurements follow, for r²SCAN+rVV10. The steepest slope of a uniform reversal's energy against its polarisation, on the route where it's least, against the coercive fields along c of (111) HfO2 films with Ce, Y or Zr: 7.7 times as large on 5 values (mark 50%). This missed our marks. Films switch by nuclei and moving walls."], "members": [{"member": "n = 0 (Hf32O64)", "r²SCAN+rVV10": 167.7, "r²SCAN": 182.0, "PBEsol": 170.5, "LDA": 166.2, "HSE06": 200.1, "RPA@r²SCAN": 180.2}, {"member": "n = 1 (Hf30Al2O63)", "r²SCAN+rVV10": 154.6, "r²SCAN": 168.6, "PBEsol": 153.2, "LDA": 147.7, "HSE06": 183.7}, {"member": "n = 2 (Hf28Al4O62)", "note": "Its own record lists a doubt. Of two searches for the stress-free polar phase, before any neutral vacancy was added, the less distorted cell was kept, which lay 17% of the way to another phase or variant. The other, at 26%, was 27 meV per formula unit lower in r²SCAN+rVV10.", "r²SCAN+rVV10": 178.2, "r²SCAN": 197.0, "PBEsol": 173.5, "LDA": 161.5, "HSE06": 215.0}, {"member": "n = 3 (Hf26Al6O61)", "note": "Its own record lists a doubt. The cell that is listed as the polar phase is strongly distorted, and lies 30% of the way to the tetragonal phase.", "r²SCAN": 171.1, "PBEsol": 152.2, "LDA": 146.2, "HSE06": 180.4}]}, {"quantity": "the barrier on the lowest free path found, in meV per formula unit", "methods_and_checks": ["DFT, from structures that the learned potential PET-MAD proposed. Each semilocal functional has its own relaxations, and any other method is a single point on those of r²SCAN+rVV10. A barrier is its top over the starting state, so it leaves out the larger climb from any lower structure on the way. On a free path the rows of atoms needn't reverse in step, so its barrier depends on the cell's size. The main method is r²SCAN+rVV10. The other methods have only the saddle that is highest in the main one. Barriers have no measured values. The nearest checks against measurements follow, for r²SCAN+rVV10. The steepest slope of a uniform reversal's energy against its polarisation, on the route where it's least, against the coercive fields along c of (111) HfO2 films with Ce, Y or Zr: 7.7 times as large on 5 values (mark 50%). This missed our marks. Films switch by nuclei and moving walls."], "members": [{"member": "n = 0 (Hf32O64)", "r²SCAN+rVV10": 60.9, "r²SCAN": 65.4, "PBEsol": 60.0, "LDA": 59.7}, {"member": "n = 1 (Hf30Al2O63)", "note": "Its own record lists a doubt. The free path's top lies at 1.38 eV a cell in PET-MAD and 1.23 in r²SCAN+rVV10, where an atom has moved 0.61 Å from the path. So the search is a poor guide here, and it wasn't tested that this saddle still joins the two states.", "r²SCAN": 36.9, "PBEsol": 37.7, "LDA": 38.8, "HSE06": 34.9}, {"member": "n = 2 (Hf28Al4O62)", "note": "Not every route had a reversed state to search towards. Its own record lists a doubt. Of two searches for the stress-free polar phase, before any neutral vacancy was added, the less distorted cell was kept, which lay 17% of the way to another phase or variant. The other, at 26%, was 27 meV per formula unit lower in r²SCAN+rVV10. In LDA no saddle was found near the free path's top, so it has no value there.", "r²SCAN+rVV10": 72.5, "r²SCAN": 80.1, "PBEsol": 69.2, "HSE06": 87.0}, {"member": "n = 3 (Hf26Al6O61)", "note": "Not every route had a reversed state to search towards. Its own record lists a doubt. The cell that is listed as the polar phase is strongly distorted, and lies 30% of the way to the tetragonal phase. The structure found as the free path's top lies no higher than an end of its path in HSE06 (1.3 meV per formula unit), so it's no top there, and isn't given as a barrier.", "r²SCAN": 3.4, "PBEsol": 7.8, "LDA": 11.0}]}, {"quantity": "the polarisation that reverses by the tetragonal structure, in μC/cm²", "methods_and_checks": ["DFT, from structures that the learned potential PET-MAD proposed. Each semilocal functional has its own relaxations, and any other method is a single point on those of r²SCAN+rVV10. The nearest checks against measurements follow, for r²SCAN+rVV10. The polarisation by the tetragonal route, against spontaneous ones inferred from Y-doped HfO2 films: 12% off on 3 values (mark 20%). This met our marks. That polarisation, against √3 times the remanent one of (111) HfO2 films with Ce, Y or Zr: 2.1 times as large on 5 values (mark 20%); the changes are 46% off; 2 of 2 go the right way. This missed our marks. A remanent value counts only the part of a film that is polar and switches."], "members": [{"member": "n = 0 (Hf32O64)", "r²SCAN+rVV10": 53.9, "r²SCAN": 52.2, "PBEsol": 54.4, "LDA": 56.9}, {"member": "n = 1 (Hf30Al2O63)", "r²SCAN+rVV10": 44.5, "r²SCAN": 41.9, "PBEsol": 45.4, "LDA": 48.3}, {"member": "n = 2 (Hf28Al4O62)", "note": "No value, as the reversed state relaxed to a structure nearer to the tetragonal phase."}, {"member": "n = 3 (Hf26Al6O61)", "note": "No value, as the reversed state relaxed to a structure nearer to the tetragonal phase."}], "agreement": {"margin": 0.3, "all methods": {"on_each_member's_sign": {"agree": 2, "disagree": 0}, "on_each_pair's_order": {"agree": 1, "disagree": 0}}, "r²SCAN against r²SCAN+rVV10": {"on_each_member's_sign": {"agree": 2, "disagree": 0}, "on_each_pair's_order": {"agree": 1, "disagree": 0}, "mean_difference": -2.15, "mean_absolute_difference_as_percent_of_the_mean_size": 4.4, "mean_absolute_difference_in_changes_between_members_as_percent_of_their_mean_size": 9.6}, "PBEsol against r²SCAN+rVV10": {"on_each_member's_sign": {"agree": 2, "disagree": 0}, "on_each_pair's_order": {"agree": 1, "disagree": 0}, "mean_difference": 0.7, "mean_absolute_difference_as_percent_of_the_mean_size": 1.4, "mean_absolute_difference_in_changes_between_members_as_percent_of_their_mean_size": 4.3}, "LDA against r²SCAN+rVV10": {"on_each_member's_sign": {"agree": 2, "disagree": 0}, "on_each_pair's_order": {"agree": 1, "disagree": 0}, "mean_difference": 3.4, "mean_absolute_difference_as_percent_of_the_mean_size": 6.9, "mean_absolute_difference_in_changes_between_members_as_percent_of_their_mean_size": 8.5}}}, {"quantity": "the polarisation that reverses across the cation planes, in μC/cm²", "methods_and_checks": ["DFT, from structures that the learned potential PET-MAD proposed. Each semilocal functional has its own relaxations, and any other method is a single point on those of r²SCAN+rVV10. The nearest checks against measurements follow, for r²SCAN+rVV10. The polarisation by the tetragonal route, against spontaneous ones inferred from Y-doped HfO2 films: 12% off on 3 values (mark 20%). This met our marks. That polarisation, against √3 times the remanent one of (111) HfO2 films with Ce, Y or Zr: 2.1 times as large on 5 values (mark 20%); the changes are 46% off; 2 of 2 go the right way. This missed our marks. A remanent value counts only the part of a film that is polar and switches."], "members": [{"member": "n = 0 (Hf32O64)", "r²SCAN+rVV10": 68.2, "r²SCAN": 69.3, "PBEsol": 67.7, "LDA": 67.4}, {"member": "n = 1 (Hf30Al2O63)", "r²SCAN+rVV10": 72.4, "r²SCAN": 73.9, "PBEsol": 71.4, "LDA": 70.7}, {"member": "n = 2 (Hf28Al4O62)", "note": "Its own record lists a doubt. Of two searches for the stress-free polar phase, before any neutral vacancy was added, the less distorted cell was kept, which lay 17% of the way to another phase or variant. The other, at 26%, was 27 meV per formula unit lower in r²SCAN+rVV10.", "r²SCAN+rVV10": 83.2, "r²SCAN": 85.8, "PBEsol": 82.6, "LDA": 81.7}, {"member": "n = 3 (Hf26Al6O61)", "note": "Its own record lists a doubt. The cell that is listed as the polar phase is strongly distorted, and lies 30% of the way to the tetragonal phase.", "r²SCAN": 88.3, "PBEsol": 84.0, "LDA": 82.0}]}]}